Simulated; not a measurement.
{"title": "Diffusion of Ag through Cu, by vacancies", "series": ["Ag in elemental metals, on the host's site", "Guests in Cu, on the host's site"], "method": "Plane-wave PAW DFT in our DFT code, in a neutral periodic cell of the ideal crystal, of fixed size, at 0 K, with no zero-point energy or spin–orbit coupling. The learned potential PET-MAD-S 1.6 proposed starting structures, and gives none of the values. r²SCAN relaxed them with quicker settings: a 2×2×2 k-mesh, a smearing of 0.2 eV, coarser grids, larger cores for a host's late metals, and plane waves that fade out around 390 eV. r²SCAN's energies are single points at those structures, on a 6×6×6 mesh (interpolated from a coarser one) with that cutoff at 450 eV and a search for lower electronic and magnetic states, and are extrapolated from a smearing of 0.1 eV to none. PBEsol, RPBE and optB86b-vdW gave single points on the coarse mesh, with spin only where r²SCAN has moments and with those structures stretched to each one's own lattice, and take r²SCAN's correction for the mesh.", "search": "The potential found 4 forms and tried 17 paths between them. r²SCAN then made 5 relaxations, screened the saddles that could matter by single points, and made 4 climbing-image elastic bands, from bent starts. No saddle's vibrations were calculated. The search allows one vacancy, within 4.6 Å of the guest, and at most one host atom on a wrong site, so it leaves out clusters of vacancies. This is diffusion through the perfect lattice, while in a real film grain boundaries are often much faster.", "definitions": "The migration barrier is the highest saddle of the lowest path found on which the guest can travel without end, over the defect's lowest form. The pair has to travel as a whole, so the vacancy must also get round the guest, or leave it and come back. A binding energy is positive where the two attract. The activation energies are the highest saddle over the lone guest on its site, with and without the cost of making the vacancy, and hold at low temperature while few guests are paired. But where a vacancy costs less than the binding energy, most guests on these sites are paired in equilibrium, so the one with equilibrium vacancies counts from the pair, and equals the migration barrier. Clusters aren't allowed for. A guest that prefers another sort of site has to pay that difference too. A removed host atom joins the host. A relaxation volume is by how much the defect would swell a free crystal, and directions are on the conventional cell's three axes.", "known_errors": "Against measurements, the main method's activation energies were 7% off on average (0.23 eV, and at worst 32% too low, for Pt in Pt) for self-diffusion in 9 metals, and 6% off on average (0.22 eV, and at worst 17% too high, for Al in Zr) for 14 solutes in Ni, W, Ti and Zr. Differences between guests in one host were off by 0.28 eV, which is 74% of their mean size, and 10 of the 11 over 0.3 eV had the right sign. That misses our mark for the differences. The barrier wasn't checked apart from the other terms. In tests, a final mesh 1.6 times as dense moved 9 barriers by 0.01 eV on average (0.4% of their size, and 0.03 eV at most), and 21 vacancies' formation energies by 0.03 eV on average (1.4% of their size, and 0.13 eV at most). Cells of twice the size moved 14 barriers by 0.09 eV on average (3.0% of their size, and 0.39 eV at most), and 12 vacancies' formation energies by 0.07 eV on average (2.3% of their size, and 0.29 eV at most). VASP in our DFT code's place moved 7 barriers by 0.01 eV on average (0.3% of their size, and 0.02 eV at most), and 4 vacancies' formation energies by 0.01 eV on average (0.3% of their size, and 0.02 eV at most). The search can miss a lower path or form. Of 53 routes that a test searched again, twice as hard and with other potentials, 4 ended with a saddle or a resting form over 0.1 eV lower, and 2 with one that much higher, by up to 23% of the barrier. Binding energies are less sure in proportion. The denser mesh moved 7 of them by 0.03 eV on average (9% of their size, and 0.06 eV at most), and the larger cells moved 10 by 0.04 eV (10%, and 0.14 eV at most).", "host": {"name": "Cu", "structure": "face-centred cubic", "space_group": "Fm-3m (225)", "r²SCAN lattice constants, Å": [3.576, 3.576, 3.576], "r²SCAN bulk modulus, GPa": 162, "supercell": "108 sites, at least 10.73 Å from their images"}, "values": {"migration barrier, eV": {"r²SCAN": 0.8, "PBEsol": 0.81, "RPBE": 0.67, "optB86b-vdW": 0.72}, "vacancy's formation energy, eV": {"r²SCAN": 1.16, "PBEsol": 1.25, "RPBE": 0.96, "optB86b-vdW": 1.14}, "activation energy with equilibrium vacancies, eV": {"r²SCAN": 1.8, "PBEsol": 1.93, "RPBE": 1.51, "optB86b-vdW": 1.74}, "binding energy of the lowest pair, eV": {"r²SCAN": 0.16, "PBEsol": 0.14, "RPBE": 0.13, "optB86b-vdW": 0.13}, "activation energy at a fixed concentration of vacancies, eV": {"r²SCAN": 0.64, "PBEsol": 0.68, "RPBE": 0.54, "optB86b-vdW": 0.6}, "r²SCAN binding energy of a pair 4.38 Å apart, partly with the quicker settings, eV": 0.0, "the path's highest hop that moves the guest": {"in which": "the guest moves 2.24 Å", "its top over the lowest pair, eV": {"r²SCAN": 0.64, "PBEsol": 0.68, "RPBE": 0.53, "optB86b-vdW": 0.59}}, "directions": "That barrier is for travel in all three dimensions.", "agreement": "r²SCAN, PBEsol, RPBE and optB86b-vdW put the migration barrier from 0.67 to 0.81 eV, a spread of 18% of r²SCAN's value."}, "rates": {"about": "Each is log₁₀ of a rate in s⁻¹, as ν exp(−E/kT) with that functional's energy. ν is 3.2 THz, the frequency in a sine-shaped well of the limiting hop's r²SCAN height, length and mass. That leaves out the entropy and the number of equivalent hops, which can add two or more decades, and an error of 0.1 eV is 0.75 decades at 400 °C.", "one pair's passages over the highest saddle": {"100 °C": {"r²SCAN": 1.7, "PBEsol": 1.5, "RPBE": 3.5, "optB86b-vdW": 2.8}, "400 °C": {"r²SCAN": 6.5, "PBEsol": 6.4, "RPBE": 7.5, "optB86b-vdW": 7.1}, "800 °C": {"r²SCAN": 8.7, "PBEsol": 8.7, "RPBE": 9.4, "optB86b-vdW": 9.1}}, "one guest atom's, with equilibrium vacancies": {"100 °C": {"r²SCAN": -11.8, "PBEsol": -13.5, "RPBE": -7.9, "optB86b-vdW": -10.9}, "400 °C": {"r²SCAN": -1.0, "PBEsol": -1.9, "RPBE": 1.2, "optB86b-vdW": -0.5}, "800 °C": {"r²SCAN": 4.0, "PBEsol": 3.5, "RPBE": 5.4, "optB86b-vdW": 4.4}}}, "the lowest form, in r²SCAN": {"form": "The guest is on a site of Cu, 0.14 Å from its centre. Empty site: Cu (2.4 Å from the guest).", "guest's nearest atoms' distances, Å": {"Cu": [2.55, 2.55, 2.55, 2.55, 2.59, 2.59, 2.64, 2.64, 2.64, 2.64, 2.69]}, "guest's Bader charge, e": -0.14, "guest's Bader volume, Å³": 16.0, "guest's moment, μB": 0.0, "relaxation volume, Å³": 2.3, "atoms around the guest (x y z from it, Å)": "Cu -0.10 1.86 1.74; Cu 1.74 -1.86 -0.10; Cu 1.74 1.86 -0.10; Cu -0.10 -1.86 1.74; Cu -1.92 0.00 1.73; Cu 1.73 0.00 -1.92; Cu -1.91 1.81 -0.09; Cu -0.09 -1.82 -1.91; Cu -0.09 1.81 -1.91; Cu -1.91 -1.82 -0.09; Cu -1.90 0.00 -1.90; Cu -0.08 0.00 3.44; Cu 3.44 0.00 -0.08"}, "the highest saddle, in r²SCAN": {"on a hop in which": "an atom of Cu moves 2.44 Å", "that atom's nearest atoms' distances, Å": {"Cu": [2.34, 2.34, 2.34, 2.34, 2.73, 2.73, 2.75, 2.77]}, "guest's nearest atoms' distances, Å": {"Cu": [2.54, 2.54, 2.56, 2.56, 2.6, 2.6, 2.64, 2.64, 2.65, 2.66, 2.69, 3.19]}, "guest's Bader charge, e": -0.14, "guest's Bader volume, Å³": 15.6, "guest's moment, μB": 0.0, "relaxation volume, Å³": 3.9, "atoms around the guest (x y z from it, Å)": "Cu 1.76 -1.83 -0.06; Cu -0.11 1.86 1.73; Cu 1.75 1.86 -0.11; Cu -0.26 -1.89 1.70; Cu -1.96 0.02 1.70; Cu 1.74 0.00 -1.93; Cu -0.07 -1.80 -1.92; Cu -1.90 1.83 -0.12; Cu -0.07 1.82 -1.93; Cu -1.93 -1.81 -0.14; Cu -1.88 0.01 -1.92; Cu 1.69 -0.90 2.55; Cu 3.46 0.00 -0.09; Cu -0.24 0.05 3.48"}, "path": {"about": "Energies here are r²SCAN's with the quicker settings, over form A, which is the lowest with the final ones. These hops can be repeated without end, and each round advances the guest by 1.26 Å along [0 1 -1] on average.", "forms": {"A": {"energy, eV": 0.0, "form": "The guest is on a site of Cu, 0.14 Å from its centre. Empty site: Cu (2.4 Å from the guest)."}, "B": {"energy, eV": 0.15, "form": "The guest is on a site of Cu, 0.02 Å from its centre. Empty site: Cu (4.4 Å from the guest)."}}, "hops": [{"from": "A", "to": "B", "in which": "an atom of Cu moves 2.44 Å", "top, eV": 0.81}, {"from": "B", "to": "A", "in which": "an atom of Cu moves 2.44 Å", "top, eV": 0.81}, {"from": "A", "to": "A", "in which": "the guest moves 2.24 Å", "top, eV": 0.64}]}, "run_times": ["r²SCAN relaxation of the perfect supercell, in our DFT code (108 atoms): 44 s on 16 vCPUs (AMD EPYC).", "r²SCAN single points at the full cutoff, on the fine mesh with a search for lower electronic states, and on the coarse mesh, in our DFT code, 7 runs (107 to 108 atoms): 1,028 to 1,643 s each on 16 vCPUs (AMD EPYC).", "single points in PBEsol, RPBE, optB86b-vdW, in our DFT code, 4 runs (107 to 108 atoms): 155 to 958 s each on 8 vCPUs (AMD EPYC, Intel Xeon).", "relaxations of a reference crystal or molecule in each functional, in our DFT code, 4 runs (1 to 4 atoms): 5 to 11 s each on 8 vCPUs (AMD EPYC).", "a search for forms and paths with the learned potential PET-MAD-S 1.6, which only proposes structures (107 atoms): 222 s on 8 vCPUs (AMD EPYC).", "a stretch of the search for the lowest path, which is many r²SCAN relaxations and elastic bands, in our DFT code (107 atoms): 822 s on 16 vCPUs (AMD EPYC).", "a search for single sites' forms with the learned potential PET-MAD-S 1.6, which only proposes structures, 2 runs (107 to 108 atoms): 128 to 131 s each on 4 vCPUs (AMD EPYC).", "r²SCAN relaxations of one site, in our DFT code, 2 runs (107 to 108 atoms): 48 to 68 s each on 8 vCPUs (AMD EPYC)."]}